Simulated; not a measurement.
{"formula": "KBr", "space_group": "Fm-3m", "property": "the optical frequencies, with the atoms that move in each", "method": {"name": "lattice dynamics at Γ, starting from the crystal as relaxed in revPBE", "program": "our DFT code", "run_in": "revPBE", "as_run": ["Our DFT code calculated the vibrations at Γ by perturbation theory in revPBE, for the relaxed crystal."], "in_general": "The harmonic frequencies at the zone centre of the primitive cell are calculated in the ground state's own method and magnetic order, for a metal or an insulator. They leave out the longitudinal shift, anharmonicity and the rest of the zone, so they can't show that a crystal is stable. Against 15 or more crystals' measurements, r²SCAN's and HSE06's highest frequency was typically 2 or 3% off, more if soft. Our DFT code gives the force constants, or VASP the forces on displaced atoms, from which our own scripts take them. The scripts impose the crystal's symmetry and the acoustic sum rule, and find the modes."}, "notes": ["Our DFT code calculated the vibrations at Γ by perturbation theory in revPBE, for the relaxed crystal."], "values": {"lowest_optical_vibration_at_Γ_in_cm⁻¹": 84, "highest_vibration_at_Γ_without_the_longitudinal_shift_in_cm⁻¹": 84}, "structure": {"cell": {"a": 6.892}, "sites": [["K", "4a", 0, 0, 0], ["Br", "4b", 0.5, 0.5, 0.5]], "relaxed_in": "revPBE", "starting_structure": "a measured one from the Crystallography Open Database"}, "notes_on_the_results": {"notes": ["Optical vibrations at Γ in cm⁻¹: 84 (×3). Its kinetic energy is 67% K and 33% Br. In a polar crystal these are the transverse frequencies.", "Each element's frequency in cm⁻¹, if one of its atoms moved in every primitive cell, all in step, with the other atoms held, as a root mean square over sites and directions: K 69 and Br 48. The root mean square of all the frequencies at Γ, with the three acoustic ones as zero, is 59 cm⁻¹."]}, "run_times": {"this_calculation": ["Our DFT code, revPBE DFPT Γ-point phonons with their ground state (2 atoms, 5×5×5 k-mesh): 6 s on 4 vCPUs (Intel Xeon)."]}}